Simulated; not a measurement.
{"formula": "BaNb2O6", "space_group": "P-31m", "property": "infrared spectrum", "method": {"name": "r²SCAN, from the harmonic vibrations at Γ and the Born charges", "program": "dft", "known_error": "In our tests of r²SCAN on 200 measured infrared and Raman lines of 41 crystals, half of the frequencies were within 1.6% and nine in ten within 7%, soft ones worst, but no intensity was compared with a measurement."}, "notes": ["By symmetry, the optical modes are 2A1g + 4Eg, seen in Raman spectra alone; 3A2u + 4Eu, seen in infrared spectra alone; and A1u + 2A2g, seen in neither.", "Only a few kinds of bond are examined in naming a mode's motion, so it may also stretch others.", "The lines are at their harmonic, transverse frequencies, and a negative one is imaginary. Stability away from Γ wasn't calculated. Intensities are areas, averaged over directions and for a mole of the formula as it's written. A relative one has the largest as 100, and is null where symmetry forbids the line. Brackets give the direction of the field that is absorbed. Only the main shares of the kinetic energy are given.", "The remaining notes are on the crystal's structure and ground state.", "In a wide-gap oxide of Ti, V, Nb, Ta, Mo or W, the gap in r²SCAN is typically 0 to 15% below the measured edge of absorption, by our tests."], "caution": "Some of these results are doubtful; see the notes after them.", "structure": {"cell": {"a": 5.352, "c": 5.664}, "sites": [["Ba", "1a", 0, 0, 0], ["Nb", "2d", "1/3", "2/3", 0.5], ["O", "6k", 0.3973, 0, 0.3016]], "relaxed_in": "r²SCAN", "starting_structure": "a calculated one from the Open Quantum Materials Database"}, "values": {"infrared_active_lines": 7, "strongest_line_cm-1": null, "as_calculated_for_the_unstable_structure": {"strongest_line_cm-1": 401, "its_intensity_km_per_mol": 5184, "total_intensity_km_per_mol": 11314, "highest_polar_longitudinal_frequency_cm-1": 722, "lines": [{"frequency_cm-1": -94, "symmetry": "A2g", "relative_intensity": null, "raman_active": false, "kinetic_energy": "Nb 100%"}, {"frequency_cm-1": 88, "symmetry": "Eu (⊥ c)", "relative_intensity": 4, "raman_active": false, "kinetic_energy": "Ba 67%, Nb 20%"}, {"frequency_cm-1": 98, "symmetry": "A2u (∥ c)", "relative_intensity": 3, "raman_active": false, "kinetic_energy": "Ba 57%, O 32%"}, {"frequency_cm-1": 162, "symmetry": "Eg", "relative_intensity": null, "raman_active": true, "kinetic_energy": "O 99%"}, {"frequency_cm-1": 208, "symmetry": "A1g", "relative_intensity": null, "raman_active": true, "kinetic_energy": "O 100%"}, {"frequency_cm-1": 214, "symmetry": "A2u (∥ c)", "relative_intensity": 0, "raman_active": false, "kinetic_energy": "O 79%"}, {"frequency_cm-1": 287, "symmetry": "Eu (⊥ c)", "relative_intensity": 85, "raman_active": false, "kinetic_energy": "O 71%, Nb 29%"}, {"frequency_cm-1": 318, "symmetry": "Eg", "relative_intensity": null, "raman_active": true, "kinetic_energy": "Nb 91%"}, {"frequency_cm-1": 401, "symmetry": "Eu (⊥ c)", "relative_intensity": 100, "raman_active": false, "kinetic_energy": "O 94%", "motion": "stretches Nb–O"}, {"frequency_cm-1": 475, "symmetry": "Eu (⊥ c)", "relative_intensity": 0, "raman_active": false, "kinetic_energy": "O 99%", "motion": "stretches Nb–O"}, {"frequency_cm-1": 478, "symmetry": "A2g", "relative_intensity": null, "raman_active": false, "kinetic_energy": "O 100%", "motion": "stretches Nb–O"}, {"frequency_cm-1": 505, "symmetry": "Eg", "relative_intensity": null, "raman_active": true, "kinetic_energy": "O 98%", "motion": "stretches Nb–O"}, {"frequency_cm-1": 570, "symmetry": "A2u (∥ c)", "relative_intensity": 26, "raman_active": false, "kinetic_energy": "O 66%, Nb 34%", "motion": "stretches Nb–O"}, {"frequency_cm-1": 637, "symmetry": "Eg", "relative_intensity": null, "raman_active": true, "kinetic_energy": "O 93%", "motion": "stretches Nb–O"}, {"frequency_cm-1": 699, "symmetry": "A1g", "relative_intensity": null, "raman_active": true, "kinetic_energy": "O 100%", "motion": "stretches Nb–O"}, {"frequency_cm-1": 750, "symmetry": "A1u", "relative_intensity": null, "raman_active": false, "kinetic_energy": "O 100%", "motion": "stretches Nb–O"}]}}, "ground_state": {"method": "r²SCAN", "program": "dft", "energy_above_hull_meV_per_atom": 16, "magnetic_order": "none"}, "notes_on_the_results": {"notes": ["The second strongest line, at 287 cm⁻¹, is 85% as strong as the strongest, so a small error could make them change places. No line or strength counts as a value, since the structure is unstable.", "The Born charges, as means over directions and each element's atoms, are 2.95 for Ba, 5.96 for Nb and −2.48 for O. A line's dipole needn't follow from the mean Born charges, since their principal values run from 3.31 to 7.28 for Nb and from −4.19 to −0.94 for O.", "An imaginary frequency means that in r²SCAN the crystal would distort along that vibration. Moving the atoms along the vibration at 94i cm⁻¹ would lower the space group to P-3.", "The remaining notes are on the crystal's structure and ground state.", "The crystal lies 16 meV per atom above another structure of this formula, a measured one (COD 1534920) in space group P2_1/c."]}, "run_times": {"this_property": ["r²SCAN DFPT Γ-point phonons, permittivity and Born charges with their ground state (9 atoms, 81 k-points, further k-points of its own for the field's response): 15 s on 16 vCPUs (AMD EPYC)."]}}